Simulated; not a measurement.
{"formula": "LaAuO2", "space_group": "R-3m", "property": "spin–orbit splittings at the band edges", "method": {"name": "r²SCAN with spin–orbit coupling", "program": "dft", "known_error": "In our tests on 11 semiconductors with no atom heavier than tellurium, r²SCAN's split-off energies were typically 5% under the measured ones (in Carrier and Wei, arXiv:cond-mat/0403409), while its gaps are usually too narrow, and its spin splittings have had only one test against measurement (Sakano et al., arXiv:1205.3005)."}, "notes": ["The bands, and so the gap, were made self-consistent with spin–orbit coupling, with no atom moved.", "The crystal has an inversion, which with time reversal keeps every level twofold, so no band's spins are split.", "Coordinates of k are in the reciprocal axes of the conventional cell.", "The remaining notes are on the crystal's structure and ground state.", "In our tests on compounds of Rh, Ir, Pd, Pt or Au with oxygen or a halogen, the gap in r²SCAN was typically 30 to 50% narrower than HSE06's, which may itself be too wide.", "With spin–orbit coupling a gap in r²SCAN is usually too narrow, so it needn't be nearer the real one than the gap without."], "values": {"r²SCAN_gap_without_the_coupling_eV": 2.86, "r²SCAN_gap_with_the_coupling_eV": 2.58, "valence_top_at": "zone-boundary point k = (0, 0, 1.5)", "conduction_bottom_at": "zone-boundary point k = (0.5, 0, 0.5)", "valence_spin_splitting_meV": 0, "valence_spin_splitting_coefficient_α_eV_Å": 0, "conduction_spin_splitting_meV": 0, "conduction_spin_splitting_coefficient_α_eV_Å": 0}, "structure": {"cell": {"a": 3.882, "c": 17.834}, "sites": [["La", "3a", 0, 0, 0], ["Au", "3b", 0, 0, 0.5], ["O", "6c", 0, 0, 0.3878]], "relaxed_in": "r²SCAN", "starting_structure": "a calculated one from the Alexandria database"}, "ground_state": {"method": "r²SCAN", "program": "dft", "energy_above_hull_meV_per_atom": 62, "magnetic_order": "none"}, "notes_on_the_results": {"notes": ["Without the coupling, neither edge is a threefold level that lies clear of the other bands, so no split-off energy is given."]}, "run_times": {"this_property": ["r²SCAN+SOC single point with band energies (4 atoms, 108 k-points, with a search for the band edges over many further k-points): 9 s on 4 vCPUs (AMD EPYC)."]}}